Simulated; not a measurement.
{"formula": "Ba2HfNbN4", "space_group": "P4mm", "property": "orbital make-up of the electronic states", "method": {"name": "r²SCAN, with Löwdin's projections of the states", "program": "our DFT code", "known_error": "In our tests on 61 crystals, our DFT code and VASP agreed within 0.05 eV on a centre and 1 point on a share nine times in ten, but another choice of orbitals often changes a share by 10 to 60% of itself, and typically moves a centre by 0.1 eV, or by 0.3 for an early metal's d and 0.7 for a metal's p."}, "notes": ["Our DFT code projects the states on free atoms' orbitals, made orthogonal by Löwdin's method, and our own script averages over energy, so counts and shares are approximate.", "A shell's centre is the mean energy of the middle 80% of its filled states, over all its element's atoms, and its marks are the means around their 10% and 90% points. Its count includes its share of the bonds, so a formally empty shell has one too.", "What a shell has below the lowest energy that is counted, as in the 2s bands of N, O and F, is left out, so its count can be short.", "Energies are from the Fermi level, and states are counted down to −12 eV, or −17 for Ba 5p. A shell may have gaps between its marks, so its centre is a mean and needn't be a level. Weight in a distant band can pull a mark far out, and the centre too.", "Densities of states are of both spins, and are converged to about 5%, except beside narrow peaks and in dips. Those at the Fermi level are averaged over about 0.1 eV, so beside a steep edge they take in its tail.", "The rest of the states lies in shells that aren't named, such as most elements' outer s, or in no orbital, as between the atoms. Most metals' empty p shells aren't projected on, so their neighbours' counts and shares take in part of that weight.", "The empty d shell of Ba is projected on for the shares, and not for the counts.", "The d shell of Ba is wide enough to take in part of the neighbours' states, so its weight at the Fermi level can be too high.", "These states are calculated without spin–orbit coupling, which would split Ba 5p and Hf 5d."], "structure": {"cell": {"a": 4.114, "c": 8.26}, "sites": [["Ba", "1a", 0, 0, 0], ["Ba", "1b", 0.5, 0.5, 0.3071], ["Hf", "1a", 0, 0, 0.5763], ["Nb", "1b", 0.5, 0.5, 0.7397], ["N", "1a", 0, 0, 0.3367], ["N", "1b", 0.5, 0.5, 0.9638], ["N", "2c", 0.5, 0, 0.6642]], "relaxed_in": "r²SCAN", "starting_structure": "a calculated one from the Open Quantum Materials Database"}, "values": {"filled_shells": {"Ba 5p": {"electrons_per_atom": 5.9, "centre_eV": -14.45, "lower_mark_eV": -15.7, "upper_mark_eV": -13.5}, "Hf 5d": {"electrons_per_atom": 2.2, "centre_eV": -4.79, "lower_mark_eV": -6.6, "upper_mark_eV": -2.5}, "Nb 4d": {"electrons_per_atom": 3.2, "centre_eV": -5.26, "lower_mark_eV": -6.8, "upper_mark_eV": -1.6}, "N 2p": {"electrons_per_atom": 4.3, "centre_eV": -4.45, "lower_mark_eV": -6.4, "upper_mark_eV": -2.9}}, "states_at_the_fermi_level_per_eV_per_atom": 0.49, "mean_states_per_eV_per_atom_in_ranges_from_the_fermi_level": {"−1.5 to 0 eV": 0.081, "−0.3 to 0 eV": 0.25, "0 to 0.3 eV": 0.72, "0 to 1.5 eV": 0.52}, "shares_at_the_fermi_level_percent": {"Ba 5d": 56, "Nb 4d": 23, "N 2p": 8, "Hf 5d": 7, "the rest": 5}, "states_at_the_fermi_level_per_eV_per_atom_of_its_element": {"Ba 5d": 1.09, "Hf 5d": 0.29, "Nb 4d": 0.9, "N 2p": 0.082}}, "ground_state": {"method": "r²SCAN", "program": "our DFT code", "energy_above_hull_meV_per_atom": 72, "magnetic_order": "none"}, "notes_on_the_results": {"notes": ["Within 1.5 eV of the Fermi level the density of states, per eV and atom and averaged over about 0.1 eV, is highest (0.73) at +0.20 eV. It stays above half of that from −0.08 to +0.53 eV. Within 1.5 eV of the Fermi level it is lowest (0.021) at the lower end of that range."]}, "run_times": {"this_property": ["Our DFT code, r²SCAN single point with density of states, 2 runs (8 atoms, 405 k-points, 2,048-point k-mesh for the density of states): 17 to 18 s each on 16 vCPUs (AMD EPYC).", "Of these, the runs added for the analysis of the shells (methods run: r²SCAN) used 4.5 vCPU-minutes.", "Of these, the runs added for the analysis of the Fermi level (methods run: r²SCAN) used 4.8 vCPU-minutes.", "A calculation may also rest on runs that weren't added for it."]}}